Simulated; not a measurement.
{"formula": "PdSb2O6", "space_group": "P4_2/mnm", "property": "relaxed structure and formation energy", "method": {"name": "r²SCAN", "program": "dft", "known_error": "On oxides and halides in our tests, it missed measured formation enthalpies by 0.07 eV per atom and volumes by 1% on average. Its competing phases and elements may have used any of our builds. Put on one zero, their energies agreed within 0.13 meV per atom in nine of ten, but about one magnetic run in fifty ended in another state."}, "notes": ["A learned potential took the relaxation's first steps, and DFT finished it. No distortion of lower symmetry was looked for, except any that an order of spins or orbitals brings, so the crystal may be unstable against one.", "The values with spin–orbit coupling rest on a further run, with no atom moved and the spins started along c. All the others leave it out.", "The hull is built from a list of measured and predicted phases of these elements, in the same method. Most of those were relaxed by a learned potential and then loosely by DFT, which in a few left the potential's cell as it was.", "In our tests the cohesive energies of 22 transition metals missed by 0.4 eV per atom on average, and a compound carries its elements' errors in proportion.", "A label such as O1 counts that element's sites, in the structure's order.", "The formation energy is relative to fcc Pd (ferromagnetic in r²SCAN, unlike the real metal; the moments lower that metal by about 10 meV per Pd atom), rhombohedral Sb and O₂ molecules.", "Its gap is called direct or indirect in the zone of the magnetic cell, which is twice as large as the crystal's primitive cell and folds its bands.", "r²SCAN can choose the wrong magnetic order, or give one to a crystal that really has none."], "caution": "Some of these results are doubtful; see the notes after them.", "values": {"formation_energy_eV_per_atom": -1.233, "energy_above_hull_meV_per_atom": 0, "cohesive_energy_eV_per_atom": 4.15, "band_gap_eV": 0.09, "gap_is_direct": false, "least_direct_gap_eV": 0.15, "density_g_per_cm3": 6.89, "volume_Å3_per_atom": 11.95, "magnetic_order": "antiferromagnetic", "kind_of_order_is_decided_in_this_method": true, "net_moment_μB_per_formula_unit": 0.0, "formation_energy_with_spin_orbit_eV_per_atom": -1.224, "band_gap_with_spin_orbit_eV": 0.07, "dimensions_of_bonding": 3, "is_polar": false, "nearest_neighbours_Å": {"Sb–O": 1.99, "Pd–O": 2.14}, "neighbours": {"Pd": "6 O (2 at 2.14 and 4 at 2.19 Å) [PdO₆ octahedron, angles 78 to 102°]", "Sb": "6 O (2 at 1.99, 2 at 2.00 and 2 at 2.01 Å) [SbO₆ octahedron, angles 75 to 99°]", "O1": "2 Sb at 2.01 Å and 1 Pd at 2.14 Å", "O2": "2 Sb at 1.99 and 2.00 Å and 1 Pd at 2.19 Å"}, "shortest_distances_of_other_pairs_Å": {"Pd–Sb": 3.15, "Sb–Sb": 3.18}, "lowest_mixture_of_other_formulas": [{"formula": "Sb2O5", "space_group": "C2/c", "share_of_atoms": 0.778, "formation_energy_eV_per_atom": -1.415}, {"formula": "PdO", "space_group": "P4_2/mmc", "share_of_atoms": 0.222, "formation_energy_eV_per_atom": -0.586, "structure_is_from": "the Materials Project"}], "energy_above_that_mixture_meV_per_atom": -3}, "structure": {"cell": {"a": 4.765, "c": 9.474}, "sites": [["Pd", "2a", 0, 0, 0], ["Sb", "4e", 0, 0, 0.3321], ["O", "4f", 0.3182, 0.3182, 0], ["O", "8j", 0.2962, 0.2962, 0.3199]], "relaxed_in": "r²SCAN", "before_relaxation": {"source": "a guess, made by putting other elements into another crystal's structure, and relaxing or resizing it with learned potentials", "space_group": "P4_2/mnm", "cell": {"a": 4.769, "c": 9.518}, "sites": [["Pd", "2a", 0, 0, 0], ["Sb", "4e", 0, 0, 0.3322], ["O", "4f", 0.3135, 0.3135, 0], ["O", "8j", 0.2995, 0.2995, 0.3248]]}}, "notes_on_the_results": {"notes": ["Through its 6 O, Pd shares edges with 2 Sb, and corners with 8 Sb. Through its 6 O, Sb shares edges with 1 Pd and 1 Sb, and corners with 4 Pd and 4 Sb (Sb–O–Sb 137°).", "Another structure of this formula, one built by analogy with a form of PdAs₂O₆, in space group P-31m, lies 15 meV per atom above the crystal.", "The relaxed crystal is itself among the listed phases, one built by analogy with a form of NiSb₂O₆.", "Spin–orbit coupling changes the gap by at most a third, and on average narrows the direct gaps by under a third of the least one, so the bands are taken not to be inverted by it. Its band edges weren't searched for again with spin–orbit coupling, so its gap with that may be too wide.", "Without a U, the gap in r²SCAN of a compound with moments on an open d shell can be several times too narrow."]}, "run_times": {"relaxation_and_ground_state": ["The learned potential PET-MAD, first guess at the structure, which DFT may not use (18 atoms): 21 s on 4 vCPUs (AMD EPYC).", "r²SCAN single point, 3 runs (18 atoms): from 12 s (128 k-points, light settings) to 19 s (128 k-points, spin-polarised, light settings) on 4 vCPUs (AMD EPYC), summing to 48 s.", "r²SCAN single point, 7 runs (spin-polarised): from 9 s (18 atoms, 128 k-points, light settings) to 47 s (36 atoms, 216 k-points) on 16 vCPUs (AMD EPYC), summing to 2.8 min.", "r²SCAN relaxation, 2 runs (spin-polarised): 17 s (18 atoms, 192 k-points, 6 steps) and 56 s (36 atoms, 90 k-points, 4 steps) on 16 vCPUs (AMD EPYC).", "r²SCAN single point with band energies, 4 runs (36 atoms, spin-polarised): from 24 s (32 k-points, bands at 13 k-points) to 94 s (90 k-points, bands at 62 k-points) on 16 vCPUs (AMD EPYC), summing to 3.3 min.", "r²SCAN+SOC single point with band energies (36 atoms, 32 k-points, bands at 13 k-points): 6.3 min on 16 vCPUs (AMD EPYC).", "Together these used 3.7 vCPU-hours."]}}